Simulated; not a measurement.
{"film": "amorphous SiO₂ of low density", "guest": "Ir", "method": "Plane-wave PAW DFT in our DFT code, at Γ, in fixed periodic cells with one added atom of the guest. Many starts were proposed by a learned potential, and r²SCAN found every structure here, with a cutoff of 330 eV, coarse grids and a held total spin. Energies are single points at those structures, with a free spin and the program's search for lower electronic states, in r²SCAN, r²SCAN+rVV10 and PBEsol at 570 eV, and in HSE06 and DD-PBE0 at 510 eV. (The cutoffs are smooth, and the program's warnings quote their upper ends, 10% higher.) Another method may prefer another site, spin or path than r²SCAN's. DD-PBE0 is PBE0 with 1/ε∞ of exact exchange, here 0.51. A full shell with a wide gap was tested for a magnetic state only in r²SCAN. There is no spin–orbit coupling, and no thermal or zero-point term. A cell's highest filled and lowest empty Kohn–Sham levels are given where they lie at the guest, shifted for its images, which can put them outside the gap.", "cells": "The film is modelled by 5 periodic cells, with no surface, which were chosen from 12 for a low energy and a wide gap. Each was built from chosen groups, with no dangling bond, by Wooten, Winer and Weaire's bond switching on our own rough springs, at a chosen 1.8 g/cm³, so its chemistry is assumed, and a deposited film has more defects. The learned potential PET-MAD-S 1.6 then relaxed each, with or without a brief anneal, and kept whichever of 60 or more local disturbances lowered it, and r²SCAN+rVV10 relaxed it to zero stress. This record uses 2 of them.", "check_against_measurements": "We found no measured energy of solution or charge level to check these against. Ten ions' bonds in silica, two silicate glasses and As₂Se₃ were a mean of 3.7% from those in X-ray absorption, and mostly too long, which missed our mark of 3%. The measured ions have compensating charges nearby, which these lack, and six are in a glass of another composition.", "known_errors": "Cells scatter by a median 0.14 eV, and in 10 trials another seed's first search moved the stablest energy by a mean of 0.15 eV (each about 6% of a typical one), and at worst by 0.65 eV. In cells four times as large, 9 energies at charge +1 moved by a mean of 0.02 eV (about 1%), 16 at +2 by 0.10 eV (2%), and 10 at higher charges by 0.25 eV (5%), and at worst by 0.53 eV. About a tenth of charged sites have a potential that is centred away from the guest, and can be further off. VASP's r²SCAN, at the same structures, differed from 21 energies of solution by a mean of 0.04 eV (1.5%). A search twice as hard found a site over 0.1 eV lower for 16 of 81 charges, and ended that much higher for 3. Real films have rarer and deeper sites, and other defects, than a few small cells do, and their density may differ.", "film_alone": {"atoms_in_a_cell": {"Si": 36, "O": 72}, "density_g_per_cm3": 1.97, "r²SCAN_permittivity_at_Γ_as_a_median_of_three_cells": {"static": 3.31, "optical": 1.98}, "gap_at_Γ_eV": {"r²SCAN": 6.48, "r²SCAN+rVV10": 6.36, "PBEsol": 5.73, "HSE06": 7.53, "DD-PBE0": 10.99}}, "definitions": "An energy of solution is that of moving one atom from its own crystal (fcc Ir, relaxed in each semilocal method on a dense mesh), or from the vacuum, to the lowest site found in a cell. Any electrons go to or from the middle of that method's gap. A real contact sets another Fermi level, and each eV higher adds the charge × 1 eV, so a negative energy needn't mean that the metal dissolves. A charge is the whole cell's, and needn't be the guest's oxidation state. Its images are corrected by Kumagai and Oba's scheme. Charges from −1 to +2 were tried. A learned potential relaxed over 100 starts in a cell, in its voids and its bonds, and at each charge r²SCAN relaxed the lowest few and some others. The guest replaces no atom, so a slow reaction with the film could end lower. A charge has values only if r²SCAN leaves no loose electron, hole or spin in the film in at least half of the cells, though the film's own bonds may take up or give a pair of electrons. A level under 0 or over the gap lies in a band. Two of the film's atoms count as bonded up to 0.33 Å over their covalent radii's sum, unless both are Si, Ge, B or P and they share two or more N, O or C neighbours. A bond is listed as broken or made only if their distance also changes by over 0.5 Å, and a metal's contacts with metals, Si or Ge aren't listed.", "stablest_charge_at_mid-gap": {"r²SCAN": "0", "r²SCAN+rVV10": "0", "PBEsol": "0", "HSE06": "0", "DD-PBE0": "0"}, "its_mean_energy_of_solution_eV": {"from_its_crystal": {"r²SCAN": 4.57, "r²SCAN+rVV10": 4.7, "PBEsol": 4.97}, "from_the_free_atom": {"r²SCAN": -2.54, "r²SCAN+rVV10": -2.88, "PBEsol": -3.41, "HSE06": -2.04, "DD-PBE0": -1.47}}, "references'_moments_μB": {"the_free_atom": 3.0}, "mean_charge_levels_over_the_valence_edge_eV": {"r²SCAN": {"+2/+1": 1.01, "+1/0": 1.97, "0/−1": 4.48}, "r²SCAN+rVV10": {"+2/+1": 1.02, "+1/0": 2.03, "0/−1": 4.47}, "PBEsol": {"+2/+1": 0.62, "+1/0": 1.73, "0/−1": 3.72}, "HSE06": {"+2/+1": 1.94, "+1/0": 2.86, "0/−1": 5.38}, "DD-PBE0": {"+2/+1": 4.32, "+1/0": 5.15, "0/−1": 7.97}}, "methods_agree_on": {"the_stablest_charge": true, "the_sign_from_its_crystal": true, "the_sign_from_the_free_atom": true}, "by_charge": {"−1": {"mean_from_its_crystal_eV": {"r²SCAN": 5.81, "r²SCAN+rVV10": 5.98, "PBEsol": 5.82}, "mean_from_the_free_atom_eV": {"r²SCAN": -1.29, "r²SCAN+rVV10": -1.59, "PBEsol": -2.56, "HSE06": -0.43, "DD-PBE0": 1.0}, "r²SCAN_lowest_sites": {"cell 1": {"from_its_crystal_eV": 5.75, "charge_correction_in_that_eV": 0.47, "film's_bonds_changed": {"broken": {"Si–O": 1}}, "neighbours_Å": "O 1.93, O 2.18, Si 2.22, Si 2.35", "guest's_Bader_charge_e": -0.75, "cell's_moment_μB": 0, "highest_filled_level": {"over_the_film's_valence_edge_eV": 4.77, "share_on_the_guest": 0.77}, "atoms_within_3.6_Å_of_the_guest_xyz": "O -0.34 -1.04 -1.59; O 0.29 1.25 1.77; Si 0.65 1.73 -1.23; Si -1.40 0.65 1.76; O -1.47 -0.86 2.49; O 1.37 2.78 -0.19; O -2.81 0.96 0.93; Si 0.78 2.75 1.31; O 1.77 1.37 -2.38; O -0.53 2.62 -1.94; Si -0.65 -2.48 -2.14"}, "cell 2": {"from_its_crystal_eV": 5.87, "charge_correction_in_that_eV": 0.43, "film's_bonds_changed": {"broken": {"Si–O": 1}}, "neighbours_Å": "O 1.95, O 2.14, Si 2.18, Si 2.42", "guest's_Bader_charge_e": -0.8, "cell's_moment_μB": 0, "highest_filled_level": {"over_the_film's_valence_edge_eV": 4.72, "share_on_the_guest": 0.72}, "atoms_within_3.6_Å_of_the_guest_xyz": "O -0.79 0.74 -1.62; O 0.50 -1.12 1.75; Si 2.09 0.64 0.00; Si 1.56 -1.76 0.56; Si -0.10 -0.06 -2.81; O 2.87 -0.83 0.09; O -2.20 -1.13 1.81; Si -0.82 -1.31 2.65; O 0.11 -1.70 -2.67; O 1.13 -2.93 -0.51; O 2.64 1.39 1.35; O 2.62 1.60 -1.21; O 0.60 3.09 1.72"}}}, "0": {"mean_from_its_crystal_eV": {"r²SCAN": 4.57, "r²SCAN+rVV10": 4.7, "PBEsol": 4.97}, "mean_from_the_free_atom_eV": {"r²SCAN": -2.54, "r²SCAN+rVV10": -2.88, "PBEsol": -3.41, "HSE06": -2.04, "DD-PBE0": -1.47}, "r²SCAN_lowest_sites": {"cell 1": {"from_its_crystal_eV": 4.64, "film's_bonds_changed": {"broken": {"Si–O": 1}}, "neighbours_Å": "O 1.88, O 2.10, Si 2.23", "guest's_Bader_charge_e": -0.16, "cell's_moment_μB": 1.0, "guest's_Hirshfeld_moment_μB": 0.82, "highest_filled_level": {"over_the_film's_valence_edge_eV": 2.6, "share_on_the_guest": 0.86}, "lowest_empty_level": {"over_the_film's_valence_edge_eV": 4.26, "share_on_the_guest": 0.75}, "atoms_within_3.6_Å_of_the_guest_xyz": "O -0.33 -1.00 -1.55; O -0.03 1.22 1.71; Si 0.82 1.76 -1.08; Si -1.51 0.70 2.32; O 1.45 2.72 0.11; O -2.72 0.94 1.28; Si 0.68 2.75 1.51; O -0.34 2.71 -1.72; O -1.41 -0.84 2.80; Si -0.56 -2.53 -1.96; O 2.00 1.44 -2.14"}, "cell 2": {"from_its_crystal_eV": 4.49, "film's_bonds_changed": {"broken": {"Si–O": 1}}, "neighbours_Å": "O 1.90, O 2.17, Si 2.21", "guest's_Bader_charge_e": -0.15, "cell's_moment_μB": 1.0, "guest's_Hirshfeld_moment_μB": 0.83, "highest_filled_level": {"over_the_film's_valence_edge_eV": 2.71, "share_on_the_guest": 0.82}, "lowest_empty_level": {"over_the_film's_valence_edge_eV": 4.22, "share_on_the_guest": 0.76}, "atoms_within_3.6_Å_of_the_guest_xyz": "O -0.67 -1.00 -1.47; O 0.71 1.38 1.51; Si 2.10 -0.68 -0.12; O 2.83 -0.23 1.29; O 2.90 0.09 -1.31; O 0.54 -2.78 1.50; Si 2.38 1.21 1.79; O -0.23 3.21 -0.09; O 0.36 1.98 -2.52; Si 0.00 -1.67 -2.78; Si 0.00 2.91 1.48; O -2.70 1.71 0.67; O 2.39 -2.28 -0.24; Si -0.67 2.87 -1.64; O -2.10 2.12 -1.79"}}}, "+1": {"mean_from_its_crystal_eV": {"r²SCAN": 5.83, "r²SCAN+rVV10": 5.85, "PBEsol": 6.1}, "mean_from_the_free_atom_eV": {"r²SCAN": -1.27, "r²SCAN+rVV10": -1.73, "PBEsol": -2.28, "HSE06": -1.14, "DD-PBE0": -1.13}, "r²SCAN_lowest_sites": {"cell 1": {"from_its_crystal_eV": 5.98, "charge_correction_in_that_eV": 0.43, "film's_bonds_changed": "none", "neighbours_Å": "O 2.05, O 2.07, O 2.12, O 2.18", "guest's_Bader_charge_e": 0.51, "cell's_moment_μB": 0, "highest_filled_level": {"over_the_film's_valence_edge_eV": 1.69, "share_on_the_guest": 0.82}, "lowest_empty_level": {"over_the_film's_valence_edge_eV": 4.38, "share_on_the_guest": 0.65}, "atoms_within_3.6_Å_of_the_guest_xyz": "O 1.66 -1.00 -0.66; O 0.97 0.99 1.54; O -1.00 -1.08 -1.52; O -1.57 0.78 1.29; Si -1.41 -2.27 -0.41; Si -0.44 1.62 2.18; Si 1.51 -2.50 0.12; O -0.05 -2.96 0.23; O -2.51 -1.64 0.59; Si 3.03 -0.10 -1.02; Si -2.83 -0.32 1.47; O 2.98 1.25 -0.17; Si 2.42 1.79 1.23; Si -0.34 -1.55 -2.99; O 0.68 -0.43 -3.42"}, "cell 2": {"from_its_crystal_eV": 5.69, "charge_correction_in_that_eV": 0.4, "film's_bonds_changed": {"broken": {"Si–O": 1}}, "neighbours_Å": "O 1.87, O 2.14, Si 2.28", "guest's_Bader_charge_e": 0.39, "cell's_moment_μB": 2.0, "guest's_Hirshfeld_moment_μB": 1.56, "highest_filled_level": {"over_the_film's_valence_edge_eV": 0.31, "share_on_the_guest": 0.63}, "lowest_empty_level": {"over_the_film's_valence_edge_eV": 1.52, "share_on_the_guest": 0.78}, "atoms_within_3.6_Å_of_the_guest_xyz": "O -0.64 -0.89 -1.52; O 0.69 1.46 1.40; Si 2.20 -0.57 -0.16; O 0.29 -2.38 1.25; O 2.82 -0.08 1.26; O 2.84 0.26 -1.38; O 2.38 -2.16 -0.26; Si 2.37 1.38 1.75; Si -0.01 -1.57 -2.88; O -0.32 3.27 -0.15; O 0.25 2.12 -2.53; Si -0.07 3.00 1.42; O -2.86 1.94 0.61"}}}, "+2": {"mean_from_its_crystal_eV": {"r²SCAN": 8.06, "r²SCAN+rVV10": 8.01, "PBEsol": 8.34}, "mean_from_the_free_atom_eV": {"r²SCAN": 0.95, "r²SCAN+rVV10": 0.44, "PBEsol": -0.04, "HSE06": 0.69, "DD-PBE0": 0.04}, "r²SCAN_lowest_sites": {"cell 1": {"from_its_crystal_eV": 8.17, "charge_correction_in_that_eV": 1.75, "film's_bonds_changed": "none", "neighbours_Å": "O 2.00, O 2.05, O 2.08, O 2.10", "guest's_Bader_charge_e": 1.06, "cell's_moment_μB": 1.0, "guest's_Hirshfeld_moment_μB": 0.85, "highest_filled_level": {"over_the_film's_valence_edge_eV": -0.91, "share_on_the_guest": 0.75}, "lowest_empty_level": {"over_the_film's_valence_edge_eV": 0.27, "share_on_the_guest": 0.78}, "atoms_within_3.6_Å_of_the_guest_xyz": "O 1.65 -1.03 -0.47; O 0.99 0.96 1.52; O -1.46 0.62 1.34; O -1.00 -1.20 -1.40; Si -0.39 1.56 2.28; Si -1.43 -2.45 -0.35; O -0.04 -2.96 0.35; Si 1.55 -2.63 0.22; O -2.45 -1.75 0.68; Si 3.08 -0.18 -0.92; O 2.99 1.22 -0.13; Si -2.81 -0.44 1.56; Si 2.48 1.75 1.29; Si -0.34 -1.66 -2.90; O 0.67 -0.52 -3.27"}, "cell 2": {"from_its_crystal_eV": 7.95, "charge_correction_in_that_eV": 1.65, "film's_bonds_changed": "none", "neighbours_Å": "O 2.04, O 2.08, O 2.13, O 2.15", "guest's_Bader_charge_e": 1.1, "cell's_moment_μB": 1.0, "guest's_Hirshfeld_moment_μB": 0.87, "highest_filled_level": {"over_the_film's_valence_edge_eV": -0.93, "share_on_the_guest": 0.79}, "lowest_empty_level": {"over_the_film's_valence_edge_eV": 0.37, "share_on_the_guest": 0.79}, "atoms_within_3.6_Å_of_the_guest_xyz": "O -1.47 -1.01 -0.98; O 1.00 1.70 0.69; O -1.42 1.16 1.08; O 1.44 -1.35 -0.84; Si -0.39 2.45 1.32; O 2.59 -0.47 1.38; O -2.63 -1.14 1.34; Si 2.90 -1.35 0.04; Si -2.58 -1.90 -0.05; Si -1.51 -0.96 -2.71; Si -2.46 0.24 2.11; O -0.04 -1.50 -3.05; Si 1.19 -2.22 -2.29; Si 2.42 2.61 0.34"}}}}, "run_times": ["the guest's starting places, by geometry alone, 2 runs: 16 s each on 4 vCPUs (Intel Xeon).", "relaxations with a learned potential, and not DFT, 16 runs (109 atoms): 6 to 44 s each on one shared H100.", "relaxations at each charge, in r²SCAN at the searches' cutoff, in our DFT code, 2 runs (109 atoms): 168 to 222 s each on one H100.", "single points in r²SCAN, then r²SCAN+rVV10, then PBEsol, with the search for lower states, in our DFT code, 10 runs (108 to 109 atoms): 68 to 446 s each on 8 vCPUs (AMD EPYC, AMD EPYC 9755, Intel Xeon, Intel Xeon 6975P-C).", "single points in HSE06, then DD-PBE0, with the search for lower states, in our DFT code, 2 runs (108 atoms): 13 to 14 s each on one H200.", "single points in HSE06, then DD-PBE0, with the search for lower states, in our DFT code, 8 runs (109 atoms): 30 to 92 s each on one H100.", "relaxations of the film with the guest taken out, in r²SCAN at the searches' cutoff, in our DFT code, 2 runs (108 atoms): 292 to 357 s each on 4 vCPUs (AMD EPYC 9755).", "the free atom in r²SCAN, in our DFT code (1 atoms): 272 s on 8 vCPUs (AMD EPYC).", "the free atom in r²SCAN+rVV10, in our DFT code (1 atoms): 353 s on 8 vCPUs (AMD EPYC).", "the free atom in PBEsol, in our DFT code (1 atoms): 389 s on 8 vCPUs (AMD EPYC).", "the free atom in HSE06, in our DFT code (1 atoms): 138 s on 8 vCPUs (AMD EPYC).", "the free atom in DD-PBE0, in our DFT code (1 atoms): 103 s on 8 vCPUs (AMD EPYC).", "the guest's own crystal, relaxed in r²SCAN, in our DFT code (1 atoms): 13 s on 8 vCPUs (AMD EPYC).", "the guest's own crystal, relaxed in r²SCAN+rVV10, in our DFT code (1 atoms): 15 s on 8 vCPUs (AMD EPYC).", "the guest's own crystal, relaxed in PBEsol, in our DFT code (1 atoms): 10 s on 8 vCPUs (AMD EPYC)."]}